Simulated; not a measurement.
{"formula": "C5H4Cl2N2O", "space_group": "Pna2_1", "property": "band gap", "method": {"name": "HSE06, without phonons or spin–orbit coupling, but for the values that name the coupling", "program": "dft", "known_error": "In our tests on crystals of molecules or rare-gas atoms, HSE06's gap was 2 to 4.6 eV narrower than our G₀W₀'s and 3.8 narrower than one measured band gap, though 0.3 above one edge of absorption."}, "notes": ["HSE06's band edges were sought on its k-mesh, at points where the ground state's bands lie at or near their edges, and where its own levels pointed to a narrower gap. So a place that symmetry doesn't fix is usually taken from those bands, and is only rough.", "Coordinates of k are in the reciprocal axes of the conventional cell."], "structure": {"cell": {"a": 13.671, "b": 3.749, "c": 12.997}, "sites": [["C", "4a", 0.0564, 0.0697, 0], ["C", "4a", 0.109, 0.1835, 0.2403], ["C", "4a", 0.1587, 0.1407, 0.1469], ["C", "4a", 0.2333, 0.9317, 0.3282], ["C", "4a", 0.249, 0.9683, 0.1561], ["H", "4a", 0.0014, 0.9573, 0.0513], ["H", "4a", 0.0222, 0.2525, 0.9459], ["H", "4a", 0.0945, 0.8577, 0.9588], ["H", "4a", 0.2359, 0.3553, 0.9019], ["O", "4a", 0.1267, 0.2792, 0.0576], ["N", "4a", 0.1453, 0.0836, 0.33], ["N", "4a", 0.2135, 0.364, 0.7449], ["Cl", "4a", 0.005, 0.6218, 0.7396], ["Cl", "4a", 0.1848, 0.3825, 0.5462]], "relaxed_in": "r²SCAN+rVV10", "starting_structure": "a measured one from the Crystallography Open Database"}, "values": {"band_gap_eV": 4.98, "gap_type": "indirect, but nearly direct", "valence_top_at": "near k = (0, 0.28, 0)", "conduction_bottom_at": "Γ", "least_direct_gap_eV": 5.0, "least_direct_gap_at": "near k = (0, 0.03, 0)", "band_gap_with_spin_orbit_eV": 4.98}, "ground_state": {"method": "r²SCAN+rVV10", "program": "dft", "energy_above_hull_meV_per_atom": 336, "band_gap_eV": 3.87, "magnetic_order": "none"}, "notes_on_the_results": {"notes": ["Spin–orbit coupling doesn't change the gap in r²SCAN on this structure, and so is taken not to change HSE06's.", "The remaining notes are on the crystal's structure and ground state.", "Another structure of this formula, a measured one (COD 2224353) in space group Cmce, made of separate C₅H₄ON₂Cl₂ molecules whose atoms are bonded differently, lies 11 meV per atom below the crystal."]}, "run_times": {"this_property": ["HSE06 single point with band energies (56 atoms, 10 k-points, bands at 9 k-points): 42 s on 32 vCPUs (Intel Xeon).", "r²SCAN single point (56 atoms, 20 k-points): 31 s on 4 vCPUs (Intel Xeon Platinum 8488C).", "r²SCAN single point (56 atoms, 56 k-points): 21 s on 16 vCPUs (Intel Xeon).", "r²SCAN single point with band energies, 2 runs (56 atoms, 20 k-points): 27 s (bands at 15 k-points) and 67 s (bands at 65 k-points) on 16 vCPUs (Intel Xeon).", "r²SCAN+SOC single point with band energies (56 atoms, 20 k-points, with a search for the band edges over many further k-points): 2.1 min on 16 vCPUs (AMD EPYC).", "Together these used 88 vCPU-minutes.", "Of these, the runs added for a study of the band edges with spin–orbit coupling (methods run: r²SCAN, r²SCAN+SOC) used 66 vCPU-minutes.", "A calculation may also rest on runs that weren't added for it."]}}